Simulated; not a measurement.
{"formula": "LaAuZn4", "space_group": "Cmcm", "property": "orbital make-up of the electronic states", "method": {"name": "r²SCAN, with Löwdin's projections of the states", "program": "our DFT code", "known_error": "In our tests on 61 crystals, our DFT code and VASP agreed within 0.05 eV on a centre and 1 point on a share nine times in ten, but another choice of orbitals often changes a share by 10 to 60% of itself, and typically moves a centre by 0.1 eV, or by 0.3 for an early metal's d and 0.7 for a metal's p."}, "notes": ["Our DFT code projects the states on free atoms' orbitals, made orthogonal by Löwdin's method, and our own script averages over energy, so counts and shares are approximate.", "A shell's centre is the mean energy of the middle 80% of its filled states, over all its element's atoms, and its marks are the means around their 10% and 90% points. Its count includes its share of the bonds, so a formally empty shell has one too.", "In our tests against measurement (in arXiv:1505.05245 and arXiv:2007.11150), r²SCAN put the d states of Zn and Cd 1.6 to 3.2 eV too high.", "Energies are from the Fermi level, and states are counted down to −12 eV, or −17 for La 5d and Zn 3d. A shell may have gaps between its marks, so its centre is a mean and needn't be a level. Weight in a distant band can pull a mark far out, and the centre too.", "Densities of states are of both spins, and are converged to about 5%, except beside narrow peaks and in dips. Those at the Fermi level are averaged over about 0.1 eV, so beside a steep edge they take in its tail.", "The d shell of La is wide enough to take in part of the neighbours' states, so its weight in the filled states and at the Fermi level can be too high.", "The f shell of La is empty in the free atom, so its count is mixed in from other states, and its weight in the filled states and at the Fermi level depends much on the projection.", "These states are calculated without spin–orbit coupling, which would split Au 5d."], "caution": "Some of these results are doubtful; see the notes after them.", "values": {"filled_shells": {"La 5d": {"electrons_per_atom": 3.0, "centre_eV": -2.11, "lower_mark_eV": -6.3, "upper_mark_eV": -0.2}, "La 4f": {"electrons_per_atom": 0.2, "centre_eV": -1.66, "lower_mark_eV": -6.0, "upper_mark_eV": -0.1}, "Au 5d": {"electrons_per_atom": 9.7, "centre_eV": -5.08, "lower_mark_eV": -6.7, "upper_mark_eV": -4.0}, "Zn 3d": {"electrons_per_atom": 10.0, "centre_eV": -7.34, "lower_mark_eV": -7.9, "upper_mark_eV": -6.8}}, "states_at_the_fermi_level_per_eV_per_atom": 0.55, "mean_states_per_eV_per_atom_in_ranges_from_the_fermi_level": {"−1.5 to 0 eV": 0.45, "−0.3 to 0 eV": 0.52, "0 to 0.3 eV": 0.52, "0 to 1.5 eV": 0.37}, "shares_at_the_fermi_level_percent": {"La 5d": 40, "La 4f": 4, "Au 5d": 2, "Zn 3d": 1, "the rest": 53}, "states_at_the_fermi_level_per_eV_per_atom_of_its_element": {"La 5d": 1.32, "La 4f": 0.14, "Au 5d": 0.058, "Zn 3d": 0.008}}, "structure": {"cell": {"a": 4.429, "b": 15.751, "c": 6.606}, "sites": [["La", "4c", 0, 0.3728, 0.25], ["Au", "4c", 0, 0.7291, 0.25], ["Zn", "4a", 0, 0, 0], ["Zn", "4c", 0, 0.5669, 0.25], ["Zn", "8f", 0, 0.1654, 0.0625]], "relaxed_in": "r²SCAN", "starting_structure": "a calculated one from the Alexandria database"}, "ground_state": {"method": "r²SCAN", "program": "our DFT code", "energy_above_hull_meV_per_atom": 108, "magnetic_order": "none"}, "notes_on_the_results": {"notes": ["Within 1.5 eV of the Fermi level the density of states, per eV and atom and averaged over about 0.1 eV, is highest (0.58) at +0.05 eV. Within 1.5 eV of the Fermi level it is lowest (0.29) at the upper end of that range.", "The rest of the states lies in shells that aren't named, such as most elements' outer s, or in no orbital, as between the atoms. At the Fermi level it is so large that the named shells are a poor description. Most metals' empty p shells aren't projected on, so their neighbours' counts and shares take in part of that weight."]}, "run_times": {"this_property": ["Our DFT code, r²SCAN single point with density of states (12 atoms, 384 k-points, 2,560-point k-mesh for the density of states): 88 s on 16 vCPUs (Intel Xeon)."]}}